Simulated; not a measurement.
{"formula": "SrGe2O5", "space_group": "P-1", "property": "large polarons", "method": {"name": "r²SCAN, by Fröhlich's model and Feynman's solution of it, from the band masses, the Born charges and the vibrations at Γ", "program": "dft", "known_error": "In our tests on six simple semiconductors and halides, the electrons' coupling lay within 20% of the value that follows from measurements in five (listed by Devreese, arXiv:cond-mat/0004497) and was half of it in CuCl (whose measured phonon we took from memory), and holes, edges of d or f bands and compounds of Pb, Bi or Po weren't tested."}, "notes": ["Masses are in electron masses, at the polar phonons' energy from each band edge, and α is the Fröhlich coupling. The model leaves out short-range forces, which can trap a carrier whatever its α.", "Here k is in the reciprocal vectors of the cell that is given.", "The remaining notes are on the crystal's structure and ground state.", "The gap in r²SCAN is typically 20 to 30% too narrow, by our tests."], "values": {"electron_frohlich_coupling": 1.68, "electron_polaron_binding_meV": 114, "electron_polaron_mass_m_e": 0.48, "hole_frohlich_coupling": 5.27, "hole_polaron_binding_meV": 383, "hole_polaron_mass_m_e": null, "mean_longitudinal_polar_phonon_meV": 67}, "structure": {"cell": {"a": 5.565, "b": 5.632, "c": 6.936, "alpha": 105.64, "beta": 101.31, "gamma": 106.67}, "sites": [["Sr", "2i", 0.3459, 0.6777, 0.2216], ["Ge", "1a", 0, 0, 0], ["Ge", "1b", 0, 0, 0.5], ["Ge", "2i", 0.3018, 0.6818, 0.7314], ["O", "2i", 0.0385, 0.9141, 0.2362], ["O", "2i", 0.0797, 0.695, 0.8798], ["O", "2i", 0.2444, 0.3592, 0.5698], ["O", "2i", 0.2899, 0.8852, 0.5803], ["O", "2i", 0.3885, 0.2244, 0.0834]], "relaxed_in": "r²SCAN", "starting_structure": "a guess, made by putting other elements into another crystal's structure, and relaxing or resizing it with learned potentials"}, "ground_state": {"method": "r²SCAN", "program": "dft", "energy_above_hull_meV_per_atom": 10, "magnetic_order": "none"}, "notes_on_the_results": {"notes": ["ε∞ is 3.59 and ε₀ is 11.8, and 1/ε∞ − 1/ε₀, as a mean over directions, is 0.193. The longitudinal polar modes that screen most lie between 36 and 102 meV.", "Electrons, at Γ: the conductivity mass is 0.35, and α uses ⟨√m⟩² = 0.35. Summed over the polar modes, α is 1.68, and with a mean phonon of 67 meV the length √(ħ/2mω) is 12.8 Å. The polaron is bound by 114 meV, and its mass is 0.48.", "Holes, at a point near k = (0.14, 0.18, −0.15): the conductivity mass is 3.1, and α uses ⟨√m⟩² = 3.5. Summed over the polar modes, α is 5.27, and with a mean phonon of 67 meV the length √(ħ/2mω) is 4.0 Å. The polaron is bound by 383 meV, and its mass is 22. With the band's anisotropy, the coupling is taken to add to the polaron's mass as α = 6.08 would in a round band. By direction and band, the masses run from about 1.7 to 9.0 or more, so one mass stands for them only roughly. The polaron's mass counts as no value, since at so strong a coupling it rises steeply with any error in α, and the carrier may trap itself. At 0.43 Å⁻¹ from this edge the band is still within 0.03 eV of it, where even the heaviest fitted mass would put it 0.08 eV away. So these carriers are heavier along that way than the model takes them to be, and their values are rough."]}, "run_times": {"this_property": ["r²SCAN DFPT Γ-point phonons, permittivity and Born charges with their ground state (16 atoms, 48 k-points, further k-points of its own for the field's response): 38 s on 16 vCPUs (AMD EPYC).", "r²SCAN single point with band energies, 2 runs (16 atoms, 48 k-points): 9 s (bands at 189 k-points) and 13 s (bands at 393 k-points) on 16 vCPUs (AMD EPYC).", "r²SCAN single point with band energies (16 atoms, 48 k-points, bands at 1 k-point): 12 s on 4 vCPUs (AMD EPYC).", "Together these used 17 vCPU-minutes."]}}